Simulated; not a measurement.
{"formula": "CoF3", "space_group": "P3_121", "property": "effective masses", "method": {"name": "r²SCAN+U without spin–orbit coupling or phonons, as the bare bands' conductivity masses, averaged over each edge's carriers at 300 K", "program": "The DFT code and BoltzTraP2 26.3.1"}, "notes": ["A carrier's mass is the harmonic mean over directions.", "The distance to the next band is the least at one k-point, among the states within 0.1 eV of the edge.", "The moments are held in their order, which a real crystal may have lost at 300 K. Another order, even of nearly the same energy, can halve or double a heavy mass.", "Values are capped at 50 mₑ. A heavier mass is only rough, and the interpolation's noise can make it far too light.", "These masses can depend strongly on the U, and with the same U two codes differed by a quarter in one of our tests. Real carriers in such a crystal may hop as small polarons, which are left out.", "The remaining notes are on the crystal's structure and ground state.", "In our tests on five chlorides and bromides, the gap in r²SCAN with a U was up to 1.5 eV too narrow. We have tested no fluoride, whose gap may be several eV too narrow.", "r²SCAN+U can choose the wrong magnetic order, or give one to a crystal that really has none.", "With a U, an order of the d orbitals can distort a crystal far more than it really does."], "caution": "Some of these results are doubtful; see the notes after them.", "values": {"electron_mass_mₑ": "over 50", "electron_masses_by_direction_mₑ": {"in the ab plane": "over 50", "along c": "over 50"}, "electron_density_of_states_mass_mₑ": 35, "effective_density_of_conduction_states_at_300_K_per_cm3": 5.1e+21, "distance_to_the_next_conduction_band_of_its_spin_eV": 0.0, "hole_mass_mₑ": 20, "hole_masses_by_direction_mₑ": {"in the ab plane": 14, "along c": "over 50"}, "hole_density_of_states_mass_mₑ": 27, "effective_density_of_valence_states_at_300_K_per_cm3": 3.5e+21, "distance_to_the_next_valence_band_of_its_spin_eV": 0.0}, "structure": {"cell": {"a": 5.385, "c": 6.581}, "sites": [["Co", "3a", 0.3349, 0, "1/3"], ["F", "3b", 0.8188, 0, "5/6"], ["F", "6c", 0.1913, 0.6927, 0.5078]], "relaxed_in": "r²SCAN+U (U = 2.3 eV on Co)", "starting_structure": "a calculated one from the Open Quantum Materials Database"}, "ground_state": {"method": "r²SCAN+U", "program": "dft", "energy_above_hull_meV_per_atom": 15, "magnetic_order": "antiferromagnetic"}, "notes_on_the_results": {"notes": ["Electrons: 56 mₑ in the ab plane and 700 along c, with a harmonic mean of 80. Their density-of-states mass, with all bands and valleys, is 34.6 mₑ. At the edge's own wavevector, the next band of its spin lies 0.01 eV higher. Among the states within 0.1 eV of the edge, that vertical distance falls to zero.", "Holes: 13.9 mₑ in the ab plane and 380 along c, with a harmonic mean of 20.5. Their density-of-states mass, with all bands and valleys, is 26.7 mₑ. At the edge's own wavevector, the next band of its spin lies 0.02 eV lower. Among the states within 0.1 eV of the edge, that vertical distance falls to zero.", "The magnetic cell is twice as large as the crystal's primitive cell. That folds the bands, so the next band can be the same one, brought from another wavevector.", "The remaining notes are on the crystal's structure and ground state.", "The crystal's relaxation began in space group P3 with 12 atoms in the primitive cell, and ended within 0.03 Å of the higher symmetry of space group P3_121.", "The crystal lies 15 meV per atom above another structure of this formula, in space group C2/c."], "on_the_method": {"known_error": "We have no test on magnets or on bands as narrow as its electrons' and holes', whose masses depend strongly on the functional and the U, and whose real carriers often hop as small polarons."}}, "run_times": {"this_property": ["r²SCAN+U single point with band energies, 5 runs (24 atoms, 120 k-points, spin-polarised): from 39 s (bands at 14 k-points) to 5.2 min (bands at 320 k-points) on 16 vCPUs (Intel Xeon), summing to 14 min.", "BoltzTraP2, band interpolation and Boltzmann transport (24 atoms, 26 bands, 239 irreducible k-points): 13 s on 4 vCPUs (AMD EPYC).", "Together these used 3.8 vCPU-hours."]}}